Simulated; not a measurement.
{"formula": "CeCd2I8", "space_group": "C2/m", "property": "orbital make-up of the electronic states", "method": {"name": "r²SCAN+rVV10, with Löwdin's projections of the states", "program": "our DFT code", "known_error": "In our tests on 61 crystals, our DFT code and VASP agreed within 0.05 eV on a centre and 1 point on a share nine times in ten, but another choice of orbitals often changes a share by 10 to 60% of itself, and typically moves a centre by 0.1 eV, or by 0.3 for an early metal's d and 0.7 for a metal's p."}, "notes": ["Our DFT code projects the states on free atoms' orbitals, made orthogonal by Löwdin's method, and our own script averages over energy, so counts and shares are approximate.", "A shell's centre is the mean energy of the middle 80% of its filled states, over all its element's atoms, and its marks are the means around their 10% and 90% points. Its count includes its share of the bonds, so a formally empty shell has one too.", "In our tests against measurement (in arXiv:1505.05245 and arXiv:2007.11150), r²SCAN put the d states of Zn and Cd 1.6 to 3.2 eV too high.", "The shares of the highest filled and the lowest empty state are means over any states that are degenerate with them. Those within 0.3 eV can differ, since a flatter band nearby can outweigh that state.", "The rest of the states lies in shells that aren't named, such as most elements' outer s, or in no orbital, as between the atoms. Most metals' empty p shells aren't projected on, so their neighbours' counts and shares take in part of that weight.", "The d shell of Ce is wide enough to take in part of the neighbours' states, so its weight in the filled states can be too high.", "These states are calculated without spin–orbit coupling, which would split Ce 4f and I 5p, and could mix or swap the make-up of the band edges.", "The remaining notes are on the crystal's structure and ground state.", "r²SCAN leaves the 4f electron of trivalent Ce at the Fermi level, which can make an insulator a metal. A partly filled 4f shell has several states in r²SCAN, and a calculation can end in one that is up to 0.1 eV per atom above the lowest.", "The ground state's two gaps alone don't show whether spin–orbit coupling has inverted the bands."], "caution": "The crystal's structure or ground state is in some doubt; see the notes after the results.", "structure": {"cell": {"a": 15.267, "b": 8.536, "c": 7.072, "beta": 90.85}, "sites": [["Ce", "2a", 0, 0, 0], ["Cd", "4i", 0.1786, 0, 0.6079], ["I", "4i", 0.1768, 0, 0.2074], ["I", "4i", 0.3461, 0, 0.7288], ["I", "8j", 0.0742, 0.2525, 0.7459]], "relaxed_in": "r²SCAN+rVV10", "starting_structure": "a calculated one from the Alexandria database"}, "values": {"filled_shells": {"Ce 5d": {"electrons_per_atom": 2.1, "centre_eV": null, "lower_mark_eV": null, "upper_mark_eV": -1.3}, "Ce 4f": {"electrons_per_atom": 1.1, "centre_eV": -1.07, "lower_mark_eV": -1.9, "upper_mark_eV": -0.2}, "Cd 4d": {"electrons_per_atom": 10.0, "centre_eV": -8.07, "lower_mark_eV": -8.1, "upper_mark_eV": -8.0}, "I 5p": {"electrons_per_atom": 5.3, "centre_eV": -1.66, "lower_mark_eV": -3.2, "upper_mark_eV": -0.3}}, "shares_within_0.3_eV_of_the_valence_band_top_percent": {"I 5p": 93, "Ce 4f": 4, "Ce 5d": 1, "Cd 4d": 1, "the rest": 1}, "shares_within_0.3_eV_of_the_conduction_band_bottom_percent": {"Ce 4f": 95, "I 5p": 5}, "shares_of_the_highest_filled_state_percent": {"I 5p": 97, "Ce 4f": 2, "Cd 4d": 1, "the rest": 1}, "shares_of_the_lowest_empty_state_percent": {"Ce 4f": 99}}, "ground_state": {"method": "r²SCAN+rVV10", "program": "our DFT code", "energy_above_hull_meV_per_atom": 106, "magnetic_order": "none"}, "notes_on_the_results": {"notes": ["Part of Ce 5d lies far down, among the s bands, which pull its lower mark down to −11.1 eV, and can pull its centre too, which comes out at −3.25 eV, so neither is given as a value.", "Energies are from the valence-band top, and states are counted down to −12 eV, or −17 for Ce 5d, Cd 4d and I 5p. A shell may have gaps between its marks, so its centre is a mean and needn't be a level. Weight in a distant band can pull a mark far out, and the centre too.", "The remaining notes are on the crystal's structure and ground state.", "The crystal's relaxation moved far from the starting structure.", "In r²SCAN+rVV10, a gap as narrow as this crystal's is often half the real one, or less.", "Its Ce comes out tetravalent, with no moment, which is doubtful in a compound without N, O, F or Cl: in our tests Ce was trivalent in all 30 such compounds that had a gap and a measured structure, though most of their formulas ask for that. So the real crystal, if it exists, may have moments on Ce, and then a narrower gap or none, whatever the method's usual error."]}, "run_times": {"this_property": ["Our DFT code, r²SCAN+rVV10 single point with density of states (11 atoms, 4×4×4 k-mesh, 8×8×8 k-mesh for the density of states): 1.9 min on 16 vCPUs (Intel Xeon)."]}}